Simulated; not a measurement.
{"formula": "LiBaB9O15", "space_group": "R-3c", "property": "an insulator's quasiparticle gap, with spin–orbit coupling", "method": {"name": "G₀W₀ with spin–orbit coupling, starting from the crystal as relaxed in r²SCAN", "program": "dft", "run_in": "G₀W₀ with spin–orbit coupling", "as_run": ["G₀W₀ from r²SCAN, by the DFT code, on the structure that r²SCAN relaxed in the DFT code, with the screening's full dependence on frequency and without phonons. Each band edge is then moved as spin–orbit coupling moves it in r²SCAN."], "by_quantity": ["band gap, least direct gap: G₀W₀ from r²SCAN, plus r²SCAN's shift by spin–orbit coupling"], "in_general": "One step of many-body perturbation theory corrects the band edges, usually r²SCAN's. With elements beyond Ni, each then moves as spin–orbit coupling moves it in r²SCAN. Excitons and phonons are left out. On 23 heavy-atom crystals it missed measured gaps by 0.2 eV on average and 0.9 at worst, mostly too wide. Beyond those, CsF's was 0.8 too narrow. Copper's filled d levels make gaps about 1 eV too narrow, probably partly because our basis is incomplete. The DFT code calculates the quasiparticle levels, and r²SCAN's with and without the coupling. Our own scripts extrapolate the first in plane waves and k-points, interpolate them onto the crystal's denser bands, and add the coupling's effect.", "caveats": ["Leaving out phonons usually makes such a gap too wide, but G₀W₀ itself can fall short here, and the two errors then partly cancel: against measured gaps with the phonons' narrowing removed, G₀W₀ from r²SCAN was 0.3 eV too narrow in MgO and 0.9 in LiF.", "No parameter was fitted to measurement, but r²SCAN is G₀W₀'s usual start here because it came nearest to measured gaps in tests, which may have included this crystal."]}, "notes": ["G₀W₀ from r²SCAN, by the DFT code, on the structure that r²SCAN relaxed in the DFT code, with the screening's full dependence on frequency and without phonons. Each band edge is then moved as spin–orbit coupling moves it in r²SCAN.", "Leaving out phonons usually makes such a gap too wide, but G₀W₀ itself can fall short here, and the two errors then partly cancel: against measured gaps with the phonons' narrowing removed, G₀W₀ from r²SCAN was 0.3 eV too narrow in MgO and 0.9 in LiF."], "structure": {"cell": {"a": 11.019, "c": 17.066}, "sites": [["Li", "6a", 0, 0, 0.25], ["Ba", "6b", 0, 0, 0], ["B", "18e", 0.4309, 0, 0.25], ["B", "36f", 0.0652, 0.2688, 0.1888], ["O", "18e", 0.1725, 0, 0.25], ["O", "36f", 0.0158, 0.2686, 0.9723], ["O", "36f", 0.1056, 0.5513, 0.7936]], "relaxed_in": "r²SCAN", "starting_structure": "a measured one from the Crystallography Open Database"}, "values": {"band_gap_by_G₀W₀_plus_r²SCAN's_shift_by_spin–orbit_coupling_in_eV": 9.02, "least_direct_gap_by_G₀W₀_plus_r²SCAN's_shift_by_spin–orbit_coupling_in_eV": 9.02, "excess_of_the_least_direct_gap_over_the_band_gap_by_G₀W₀_plus_r²SCAN's_shift_by_spin–orbit_coupling_in_eV": 0}, "notes_on_the_results": {"notes": ["Band gap in G₀W₀, with spin–orbit coupling: 9.02 eV, direct, at Γ. Other k-points, in another valley or along a flat band, lie so near an edge in energy that whether the gap is direct is too close to tell. Taken at face value, the valence band is 0.04 eV lower at the zone-boundary point k = (0, 0.5, 1) than at Γ. Here k is in the reciprocal axes of the conventional cell. Without the coupling the band gap is 9.02 eV. The steps and the error that follow are of that gap.", "In r²SCAN, G₀W₀'s two edge states lie 6.23 eV apart. With bare exact exchange in place of r²SCAN's exchange and correlation they would lie 15.4 eV apart, so screening takes back 6.4 eV. The quasiparticles' weights Z are 0.82 at the top and 0.89 at the bottom.", "Convergence: 9 k-points, with the screening and the empty bands cut off at 100 eV, give an unconverged 8.27 eV. Extrapolating the mesh, from 4 and 9 points, changes that by 0.00 eV. Extrapolating the basis, by runs with harder PAW files and cutoffs of up to 260 eV on a coarser mesh, and by a remainder that is fitted to higher cutoffs in small cells, changes it by +0.75 eV. The numerical error is about ±0.11 eV, mostly from the basis."], "on_the_method": {"caveats": ["The numerical error is about ±0.11 eV, mostly from the basis."], "uncertainty_of_the_calculation": {"band gap": "0.11 eV"}}}, "run_times": {"this_calculation": ["G₀W₀@r²SCAN quasiparticle energies with their ground state, 3 runs (52 atoms): from 20 s (4 k-points, 1,488 bands, 100 eV screening cutoff) to 34 s (1 k-point, 3,009 bands, 165 eV screening cutoff) on 16 vCPUs (AMD EPYC), summing to 80 s.", "G₀W₀@r²SCAN quasiparticle energies with their ground state, 2 runs (52 atoms, 1 k-point): 18 s (1,488 bands, 100 eV screening cutoff) and 36 s (1,591 bands, 105 eV screening cutoff) on 4 vCPUs (AMD EPYC).", "G₀W₀@r²SCAN quasiparticle energies with their ground state (52 atoms, 1 k-point, 5,824 bands, 260 eV screening cutoff): 96 s on 60 vCPUs (AMD EPYC).", "r²SCAN single point with band energies (52 atoms, 3×3×3 k-mesh, bands at 2 k-points): 12 s on 16 vCPUs (Intel Xeon).", "r²SCAN+SOC single point with band energies (52 atoms, 3×3×3 k-mesh, with a search for the band edges over many further k-points): 86 s on 16 vCPUs (Intel Xeon).", "Together these used 2.5 vCPU-hours."]}}